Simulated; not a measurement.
{"material": "amorphous SiO₂/largely crystalline HfO₂ with an oxide layer of 75% V and 25% Zr", "family": "dipole layers between amorphous silica and largely crystalline hafnia", "design": {"dopant": "Zr", "codopant": "V", "share": 75}, "added_cations_1e14_per_cm2": {"V": 5.44, "Zr": 1.81}, "method": "Learned potentials made this structure. NEP89 quenched the two films, and PET-MAD relaxed them, and then, with every mass set to 25 u, melted the middle of the stack at 5000 K, held it at 3200 K for 4.5 ps, cooled it to 1400 K in 9 ps and then to 100 K, and relaxed it. r²SCAN at 500 eV (PAW, Γ point, dipole correction) then relaxed it for up to 12 steps, towards 0.12 eV/Å. Atoms tagged 0 stayed where the potentials put them, and those tagged 2 moved as one body. The undoped stacks' and crystalline oxides' values were calculated beforehand in the DFT code, with the same PAW files. A threshold shift is the vacuum step of a blank, which is the same stack with a layer of HfO₂, less this stack's.", "check_against_measurements": "This method missed its check: for six elements, differences between mean shifts were 0.32 V off, where 0.25 was allowed and predicting no change gives 0.44. That supports a large change's direction, and not its size. The other quantities are unchecked. No measured shift was compared for V. No measured shift was compared for Zr.", "limits": "There is no silicon channel, gate metal or fixed charge, and the layer was put at the interface by hand. The potentials have no explicit long-range electrostatics. PET-MAD's energies favour large dipoles more than r²SCAN's do, so it probably exaggerates differences between layers. The slab's free faces can set its gap. The melt's height is fixed by an assumed volume for each oxide, which the added thickness mostly repeats.", "note": "This is one small glass. Its step scatters from glass to glass by 0.6 to 1.2 V, depending on the layer, so only the mean of many is a prediction. A state's shares are as the DFT code divides it among the atoms, and another division would give other shares.", "zero_of_the_shifts": "The blank only adds HfO₂ to HfO₂, which should shift nothing, yet its vacuum step lies 0.26 ± 0.05 V from that of the stack with no layer, for an unknown cause. So the zero of these shifts is unsure by about that much, and those from the blank were mostly more negative than the measured ones. This layer's mean shift is negative from the blank and positive from the stack with no layer, so the calculation doesn't show which way it moves a threshold.", "threshold_shift_of_all_cells_V": {"mean": -0.141, "standard_error": 0.065, "cells": 125, "mean_from_the_stack_with_no_layer": 0.126}, "r2SCAN": {"vacuum_step_hafnia_less_silica_eV": -1.837, "slab_gap_eV": 2.672, "highest_filled_state_shares": {"O": 0.96, "Si": 0.0, "Hf": 0.03, "V": 0.01, "Zr": 0.0}, "lowest_empty_state_shares": {"O": 0.26, "Si": 0.0, "Hf": 0.01, "V": 0.71, "Zr": 0.02}, "threshold_shift_V": 0.012, "largest_force_left_eV_per_angstrom": 0.092, "dopants": {"V": {"effective_coordination_number": 3.58, "oxygen_bond_angstrom": 1.708, "share_of_its_oxygens_on_Si": 0.18, "share_of_its_oxygens_on_Hf": 0.27}, "Zr": {"effective_coordination_number": 5.99, "oxygen_bond_angstrom": 2.125, "share_of_its_oxygens_on_Si": 0.0, "share_of_its_oxygens_on_Hf": 0.46}}, "Si_O_Si_bridges": 46, "oxygens_on_one_Si": 4, "O_O_bonds": 0}, "structure_from_the_learned_potentials": {"cell_angstrom": [10.5, 10.5, 30.0], "elements": "O Si O O O O O O Si Si O O O Si O O O Si O O Si O O O Si Si O Si Si Si Si O O O O O O Si Si O Si O Si O O O O O Si Si O O O Si O O O Si O O Si O Si O O Si Si O O O O O Hf O O O Hf O O O O O O O O O Hf O Hf O O O O O O O Hf O O O O O Hf O Hf O O O Hf O Hf Hf Hf O O O Hf O Hf Hf O O O Hf Hf O Hf O Hf O O Hf O O O Hf O Hf Hf Hf O Hf O O O V O O Zr O O O O O V O O O Zr O V O V V O O O V O O O", "tags": "110000110001111101010001101100011000100010010101110001001001010101101000212111222211222212122122111221111212222212121111211221222122111112122111111111111111111111111111111", "positions_angstrom": [[9.644, 3.922, 12.211], [0.725, 1.271, 9.442], [7.84, 9.416, 5.804], [8.157, 5.403, 7.594], [1.144, 0.239, 6.051], [3.814, 4.537, 5.792], [6.737, 8.698, 10.308], [7.166, 0.765, 9.588], [5.002, 1.686, 6.326], [2.759, 5.348, 6.754], [5.724, 2.92, 5.581], [2.936, 4.401, 14.54], [4.69, 10.367, 9.989], [4.876, 0.815, 11.303], [7.081, 4.982, 11.878], [5.959, 7.354, 12.311], [7.448, 3.324, 9.102], [8.688, 5.072, 11.547], [1.737, 1.59, 8.173], [3.528, 1.213, 12.067], [8.158, 5.497, 5.966], [0.932, 2.723, 5.853], [3.029, 6.828, 6.173], [9.1, 5.042, 9.975], [9.421, 8.094, 11.807], [9.995, 9.21, 8.857], [9.842, 8.549, 10.324], [0.588, 3.272, 11.783], [6.322, 9.556, 6.37], [4.019, 7.942, 6.788], [8.679, 4.283, 8.644], [5.308, 5.742, 10.14], [9.176, 6.528, 11.98], [1.177, 5.092, 6.653], [6.14, 9.698, 7.988], [0.122, 8.522, 5.808], [1.013, 1.967, 12.658], [4.744, 5.787, 8.65], [5.435, 4.437, 6.035], [9.903, 0.354, 8.906], [5.675, 5.844, 11.732], [5.652, 0.36, 5.71], [0.051, 3.935, 6.431], [4.353, 5.268, 12.497], [9.838, 3.474, 7.826], [5.457, 2.232, 10.641], [8.956, 8.503, 7.844], [1.47, 0.38, 10.612], [1.963, 0.753, 12.137], [6.352, 2.138, 9.238], [4.578, 7.365, 8.225], [5.369, 8.294, 5.956], [9.338, 4.465, 5.477], [6.573, 8.819, 11.93], [8.583, 6.984, 5.566], [2.973, 9.179, 6.698], [0.427, 2.689, 10.24], [1.333, 9.26, 6.655], [5.412, 1.902, 7.872], [1.808, 4.346, 12.048], [9.041, 8.372, 6.222], [7.099, 1.329, 16.165], [1.845, 1.586, 6.553], [8.126, 8.893, 12.411], [5.596, 4.886, 7.597], [2.817, 5.144, 13.07], [6.193, 9.959, 9.498], [3.397, 1.702, 6.144], [0.062, 8.442, 12.914], [3.217, 5.222, 8.337], [0.969, 8.95, 8.211], [6.674, 5.241, 5.336], [6.498, 7.757, 24.237], [1.313, 2.626, 20.644], [10.455, 6.019, 24.611], [9.101, 4.19, 19.167], [8.067, 9.533, 19.28], [9.381, 2.505, 21.051], [2.397, 9.515, 24.658], [5.202, 9.506, 24.607], [2.715, 4.259, 22.834], [10.496, 4.27, 22.647], [4.073, 9.666, 20.866], [6.671, 2.48, 20.968], [2.397, 6.009, 24.652], [7.971, 0.76, 22.846], [6.497, 0.758, 24.234], [7.643, 9.511, 24.664], [0.123, 4.319, 20.546], [0.002, 0.762, 22.65], [6.915, 7.79, 18.974], [10.447, 2.522, 24.601], [2.721, 0.76, 22.843], [9.313, 0.804, 19.109], [5.252, 7.752, 22.649], [7.974, 7.764, 22.853], [2.858, 9.524, 19.158], [3.317, 5.847, 17.054], [6.608, 9.513, 20.747], [5.244, 4.256, 22.641], [2.391, 2.514, 24.653], [4.188, 1.098, 18.844], [5.448, 0.757, 20.56], [9.374, 9.539, 20.998], [2.678, 2.537, 19.181], [0.004, 7.776, 22.658], [5.003, 3.636, 16.249], [7.968, 4.266, 22.841], [3.835, 6.009, 23.124], [7.638, 2.511, 24.652], [9.086, 6.014, 23.137], [1.247, 4.263, 24.23], [2.877, 6.023, 19.31], [5.25, 0.753, 22.646], [1.417, 6.067, 20.74], [5.2, 6.002, 24.603], [5.552, 7.666, 20.494], [8.841, 5.792, 17.308], [0.265, 7.778, 20.546], [8.226, 6.241, 19.129], [5.196, 2.51, 24.6], [3.421, 8.388, 14.884], [3.013, 9.307, 17.104], [1.253, 7.764, 24.241], [1.248, 0.763, 24.235], [9.435, 7.895, 19.072], [3.837, 9.51, 23.129], [7.643, 6.008, 24.662], [9.081, 2.515, 23.127], [4.15, 5.974, 20.998], [10.453, 9.522, 24.622], [3.832, 2.51, 23.123], [4.042, 2.438, 20.965], [6.603, 5.749, 20.35], [6.81, 0.81, 18.944], [8.045, 2.426, 19.472], [4.25, 0.923, 15.708], [6.493, 4.259, 24.229], [0.251, 0.743, 20.515], [9.09, 9.515, 23.141], [2.722, 7.762, 22.846], [5.406, 4.111, 20.487], [1.668, 0.742, 18.978], [9.352, 6.074, 20.942], [3.56, 8.425, 12.123], [2.553, 8.381, 13.324], [6.066, 9.416, 15.031], [1.65, 7.694, 18.6], [2.04, 7.527, 16.492], [3.872, 4.243, 19.148], [2.132, 6.6, 13.384], [5.847, 10.288, 12.223], [8.85, 10.227, 14.731], [1.406, 9.426, 20.626], [10.326, 4.84, 17.295], [8.046, 9.476, 17.165], [1.892, 10.062, 13.221], [6.34, 3.312, 18.605], [5.542, 1.819, 17.338], [10.079, 3.469, 16.546], [3.448, 4.234, 16.226], [5.41, 9.981, 17.351], [7.461, 10.186, 15.78], [9.788, 8.705, 14.546], [4.084, 7.722, 19.162], [8.837, 7.5, 14.888], [1.18, 4.543, 18.74], [4.474, 9.812, 16.004], [0.631, 8.641, 15.613], [2.651, 3.024, 17.091], [0.827, 5.887, 16.334]]}, "structure_after_r2SCAN": {"cell_angstrom": [10.5, 10.5, 30.0], "elements": "O Si O O O O O O Si Si O O O Si O O O Si O O Si O O O Si Si O Si Si Si Si O O O O O O Si Si O Si O Si O O O O O Si Si O O O Si O O O Si O O Si O Si O O Si Si O O O O O Hf O O O Hf O O O O O O O O O Hf O Hf O O O O O O O Hf O O O O O Hf O Hf O O O Hf O Hf Hf Hf O O O Hf O Hf Hf O O O Hf Hf O Hf O Hf O O Hf O O O Hf O Hf Hf Hf O Hf O O O V O O Zr O O O O O V O O O Zr O V O V V O O O V O O O", "tags": "110000110001111101010001101100011000100010010101110001001001010101101000212111222211222212122122111221111212222212121111211221222122111112122111111111111111111111111111111", "positions_angstrom": [[9.66, 3.94, 12.211], [0.724, 1.273, 9.433], [7.84, 9.416, 5.804], [8.157, 5.403, 7.594], [1.144, 0.239, 6.051], [3.814, 4.537, 5.792], [6.69, 8.692, 10.305], [7.159, 0.76, 9.589], [5.002, 1.686, 6.326], [2.759, 5.348, 6.754], [5.724, 2.92, 5.581], [2.881, 4.477, 14.468], [4.676, 10.394, 9.98], [4.879, 0.841, 11.291], [7.089, 4.975, 11.872], [5.977, 7.345, 12.32], [7.448, 3.324, 9.102], [8.694, 5.078, 11.544], [1.737, 1.59, 8.173], [3.536, 1.25, 12.059], [8.158, 5.497, 5.966], [0.932, 2.723, 5.853], [3.029, 6.828, 6.173], [9.102, 5.045, 9.974], [9.393, 8.105, 11.788], [9.995, 9.21, 8.857], [9.827, 8.541, 10.31], [0.591, 3.287, 11.759], [6.322, 9.556, 6.37], [4.019, 7.942, 6.788], [8.679, 4.283, 8.644], [5.328, 5.75, 10.132], [9.161, 6.543, 11.979], [1.177, 5.092, 6.653], [6.14, 9.698, 7.988], [0.122, 8.522, 5.808], [1.029, 1.995, 12.646], [4.744, 5.787, 8.65], [5.435, 4.437, 6.035], [9.903, 0.354, 8.906], [5.694, 5.844, 11.718], [5.652, 0.36, 5.71], [0.051, 3.935, 6.431], [4.358, 5.272, 12.462], [9.838, 3.474, 7.826], [5.468, 2.249, 10.632], [8.956, 8.503, 7.844], [1.484, 0.393, 10.601], [1.976, 0.787, 12.113], [6.354, 2.139, 9.23], [4.578, 7.365, 8.225], [5.369, 8.294, 5.956], [9.338, 4.465, 5.477], [6.551, 8.824, 11.924], [8.583, 6.984, 5.566], [2.973, 9.179, 6.698], [0.415, 2.688, 10.23], [1.333, 9.26, 6.655], [5.412, 1.902, 7.872], [1.815, 4.37, 11.975], [9.041, 8.372, 6.222], [7.078, 1.454, 16.032], [1.845, 1.586, 6.553], [8.108, 8.92, 12.379], [5.596, 4.886, 7.597], [2.812, 5.184, 12.983], [6.175, 9.964, 9.495], [3.397, 1.702, 6.144], [0.046, 8.495, 12.863], [3.217, 5.222, 8.337], [0.969, 8.95, 8.211], [6.674, 5.241, 5.336], [6.465, 7.888, 24.089], [1.277, 2.758, 20.502], [10.421, 6.15, 24.463], [9.098, 4.305, 18.987], [8.03, 9.661, 19.127], [9.342, 2.639, 20.903], [2.363, 9.646, 24.51], [5.168, 9.637, 24.459], [2.682, 4.39, 22.686], [10.462, 4.401, 22.499], [4.038, 9.796, 20.722], [6.642, 2.609, 20.827], [2.364, 6.14, 24.504], [7.938, 0.891, 22.698], [6.464, 0.889, 24.086], [7.61, 9.642, 24.516], [0.09, 4.445, 20.396], [-0.031, 0.892, 22.502], [6.875, 7.923, 18.824], [10.414, 2.653, 24.453], [2.688, 0.891, 22.695], [9.294, 0.941, 18.967], [5.219, 7.882, 22.501], [7.94, 7.895, 22.705], [2.814, 9.628, 19.044], [3.298, 5.948, 16.945], [6.57, 9.648, 20.589], [5.211, 4.387, 22.493], [2.358, 2.645, 24.505], [4.189, 1.242, 18.697], [5.424, 0.889, 20.416], [9.333, 9.662, 20.843], [2.657, 2.649, 19.061], [-0.03, 7.907, 22.51], [4.989, 3.758, 16.138], [7.934, 4.397, 22.693], [3.802, 6.14, 22.976], [7.605, 2.642, 24.504], [9.052, 6.145, 22.989], [1.214, 4.394, 24.082], [2.833, 6.136, 19.188], [5.217, 0.884, 22.498], [1.377, 6.187, 20.62], [5.167, 6.133, 24.455], [5.517, 7.794, 20.344], [8.77, 5.878, 17.147], [0.218, 7.896, 20.395], [8.174, 6.371, 18.958], [5.163, 2.64, 24.452], [3.46, 8.427, 14.826], [2.984, 9.442, 17.0], [1.22, 7.895, 24.093], [1.215, 0.894, 24.087], [9.396, 8.012, 18.908], [3.804, 9.641, 22.981], [7.61, 6.138, 24.514], [9.048, 2.646, 22.979], [4.116, 6.099, 20.852], [10.42, 9.653, 24.474], [3.798, 2.641, 22.975], [4.008, 2.564, 20.82], [6.56, 5.882, 20.196], [6.79, 0.953, 18.798], [8.022, 2.562, 19.33], [4.251, 1.008, 15.628], [6.46, 4.39, 24.081], [0.218, 0.867, 20.372], [9.056, 9.646, 22.993], [2.688, 7.893, 22.698], [5.379, 4.241, 20.338], [1.655, 0.859, 18.87], [9.303, 6.197, 20.776], [3.654, 8.511, 12.073], [2.615, 8.423, 13.243], [6.084, 9.544, 14.921], [1.619, 7.816, 18.497], [2.04, 7.648, 16.394], [3.83, 4.365, 19.019], [2.156, 6.664, 13.25], [5.842, 10.304, 12.206], [8.888, 10.394, 14.605], [1.36, 9.543, 20.502], [10.278, 4.954, 17.145], [8.049, 9.626, 17.028], [1.908, 10.08, 13.186], [6.322, 3.464, 18.476], [5.532, 1.951, 17.208], [10.081, 3.618, 16.323], [3.426, 4.334, 16.135], [5.406, 10.041, 17.282], [7.48, 10.324, 15.628], [9.799, 8.843, 14.473], [4.051, 7.837, 19.024], [8.803, 7.682, 14.842], [1.14, 4.674, 18.601], [4.483, 9.896, 15.929], [0.647, 8.771, 15.536], [2.623, 3.118, 16.974], [0.797, 6.033, 16.243]]}, "run_times": ["melt and quench of 2 cells with the learned potential PET-MAD, 64 runs (171 atoms): 2,370 to 6,006 s each on 4 vCPUs (AMD EPYC, Intel Xeon).", "r²SCAN relaxation, 128 runs (171 atoms): 114 to 1,258 s each on 16 vCPUs (AMD EPYC, Intel Xeon).", "HSE06 single point, 3 runs (171 atoms): 1,173 to 1,382 s each on 16 vCPUs (Intel Xeon)."]}